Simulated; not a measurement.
{"formula": "C14H9ClN4O5S", "space_group": "P-1", "property": "relaxed structure and formation energy", "method": {"name": "r²SCAN+rVV10", "program": "dft", "known_error": "On molecular and organic crystals with hydrogen in our tests, none with a Hubbard U, it put 14 formation energies 0.1 eV per atom below their measured enthalpies, and made volumes 5% too small, on average. Its competing phases and elements may have used any of our builds. Put on one zero, their energies agreed within 0.13 meV per atom in nine of ten, but about one magnetic run in fifty ended in another state."}, "notes": ["The hull is built from a list of measured and predicted phases of these elements, in the same method. Most of those were relaxed by a learned potential and then loosely by DFT, which in a few left the potential's cell as it was.", "The formation energy leaves out zero-point energy, which matters with so much hydrogen, and in our tests those of compounds rich in N–H bonds lay 0.06 to 0.19 eV per atom below their measured enthalpies.", "The cohesive energy is relative to free atoms, and not to free molecules.", "An organic compound can lie far above the hull and still keep, since its bonds change only over high barriers.", "The groups are judged by their atoms' distances, and leave out bonds to metals.", "A label such as C1 counts that element's sites, in the structure's order.", "The formation energy is relative to graphite, H₂ molecules, O₂ molecules, N₂ molecules, orthorhombic S₈ and Cl₂ molecules.", "Our list of phases has no other structure of this formula, so none was compared."], "caution": "Some of these results are doubtful; see the notes after them.", "structure": {"cell": {"a": 7.679, "b": 7.768, "c": 14.23, "alpha": 100.7, "beta": 93.02, "gamma": 118.01}, "sites": [["C", "2i", 0.0086, 0.2594, 0.025], ["C", "2i", 0.078, 0.7505, 0.1705], ["C", "2i", 0.0928, 0.2446, 0.8618], ["C", "2i", 0.1219, 0.8614, 0.3473], ["C", "2i", 0.1355, 0.2529, 0.959], ["C", "2i", 0.1658, 0.7436, 0.0098], ["C", "2i", 0.2065, 0.7444, 0.106], ["C", "2i", 0.2024, 0.6657, 0.4444], ["C", "2i", 0.2687, 0.6657, 0.5448], ["C", "2i", 0.2993, 0.8106, 0.628], ["C", "2i", 0.3056, 0.5093, 0.5527], ["C", "2i", 0.3662, 0.8, 0.7184], ["C", "2i", 0.3727, 0.503, 0.6435], ["C", "2i", 0.4048, 0.6459, 0.7272], ["H", "2i", 0.1602, 0.6358, 0.2767], ["H", "2i", 0.1848, 0.9249, 0.4929], ["H", "2i", 0.1969, 0.241, 0.8143], ["H", "2i", 0.2692, 0.743, 0.961], ["H", "2i", 0.2729, 0.9344, 0.6247], ["H", "2i", 0.2809, 0.3943, 0.4893], ["H", "2i", 0.3392, 0.7395, 0.1311], ["H", "2i", 0.3874, 0.9132, 0.782], ["H", "2i", 0.4598, 0.6361, 0.7964], ["O", "2i", 0.1786, 0.5315, 0.3753], ["O", "2i", 0.371, 0.1547, 0.9321], ["O", "2i", 0.3922, 0.2219, 0.5744], ["O", "2i", 0.4243, 0.3699, 0.0662], ["O", "2i", 0.4616, 0.325, 0.7306], ["N", "2i", 0.1216, 0.7414, 0.2662], ["N", "2i", 0.1716, 0.8221, 0.4334], ["N", "2i", 0.3229, 0.2586, 0.9883], ["N", "2i", 0.4117, 0.3391, 0.6503], ["S", "2i", 0.0768, 0.0526, 0.3521], ["Cl", "2i", 0.0548, 0.2619, 0.145]], "relaxed_in": "r²SCAN+rVV10", "before_relaxation": {"source": "a measured one from the Crystallography Open Database", "space_group": "P-1", "cell": {"a": 7.733, "b": 7.862, "c": 14.368, "alpha": 102.04, "beta": 94.26, "gamma": 112.21}, "sites": [["C", "2i", 0.0178, 0.2553, 0.0212], ["C", "2i", 0.0636, 0.7381, 0.1695], ["C", "2i", 0.1058, 0.2567, 0.8636], ["C", "2i", 0.1095, 0.8452, 0.3454], ["C", "2i", 0.1448, 0.2552, 0.9584], ["C", "2i", 0.1525, 0.7434, 0.0131], ["C", "2i", 0.1924, 0.7384, 0.1078], ["C", "2i", 0.199, 0.6523, 0.4415], ["C", "2i", 0.2651, 0.6515, 0.5417], ["C", "2i", 0.2981, 0.7959, 0.6232], ["C", "2i", 0.3012, 0.4947, 0.5503], ["C", "2i", 0.3652, 0.7854, 0.7127], ["C", "2i", 0.3696, 0.4892, 0.6402], ["C", "2i", 0.4021, 0.6314, 0.7222], ["H", "2i", 0.1299, 0.6278, 0.2703], ["H", "2i", 0.164, 0.8823, 0.4834], ["H", "2i", 0.1926, 0.2542, 0.8224], ["H", "2i", 0.2412, 0.746, 0.9725], ["H", "2i", 0.275, 0.9015, 0.6177], ["H", "2i", 0.2795, 0.3956, 0.4965], ["H", "2i", 0.3069, 0.7351, 0.13], ["H", "2i", 0.3855, 0.8833, 0.767], ["H", "2i", 0.4478, 0.6235, 0.7822], ["O", "2i", 0.1835, 0.5238, 0.3727], ["O", "2i", 0.3782, 0.144, 0.936], ["O", "2i", 0.3955, 0.2079, 0.574], ["O", "2i", 0.4263, 0.3682, 0.0632], ["O", "2i", 0.4577, 0.3122, 0.729], ["N", "2i", 0.1053, 0.7233, 0.2644], ["N", "2i", 0.1585, 0.8032, 0.4308], ["N", "2i", 0.3297, 0.2544, 0.989], ["N", "2i", 0.41, 0.3248, 0.6486], ["S", "2i", 0.0658, 0.0367, 0.3511], ["Cl", "2i", 0.0631, 0.2477, 0.1395]]}}, "values": {"formation_energy_eV_per_atom": -0.113, "energy_above_hull_meV_per_atom": 424, "cohesive_energy_eV_per_atom": 5.02, "band_gap_eV": 1.66, "gap_is_direct": false, "least_direct_gap_eV": 1.69, "density_g_per_cm3": 1.74, "volume_Å3_per_atom": 10.69, "magnetic_order": "none", "covalent_groups_of_non_metals_per_formula_unit": {"C14H9ClN4O5S": 1}, "dimensions_of_bonding": 0, "is_polar": false, "nearest_neighbours_Å": {"H–N": 1.01, "C–H": 1.08, "O–N": 1.22, "C–O": 1.23, "C–N": 1.34, "C–C": 1.38, "C–S": 1.67, "C–Cl": 1.72}, "neighbours": {"C1": "2 C at 1.39 and 1.40 Å (118° apart) and 1 Cl at 1.72 Å", "C2, C5 and C13": "2 C at 1.38 to 1.40 Å and 1 N at 1.41 to 1.46 Å", "C3, C6, C7, C10, C11, C12 and C14": "1 H at 1.08 Å and 2 C at 1.38 to 1.40 Å (C–C–C 118 to 121°)", "C4": "2 N at 1.34 and 1.39 Å (115° apart) and 1 S at 1.67 Å", "C8": "1 O at 1.23 Å, 1 N at 1.38 Å and 1 C at 1.49 Å", "C9": "3 C (1 at 1.39, 1 at 1.40 and 1 at 1.49 Å)", "H1": "1 N at 1.03 Å, facing 1 O at 1.78 Å (N–H···O 135°)", "H2": "1 N at 1.01 Å, facing 1 O at 2.14 Å (N–H···O 140°)", "H3, H4, H5, H6, H7, H8 and H9": "1 C at 1.08 Å", "O1": "1 C at 1.23 Å", "O2, O3, O4 and O5": "1 N at 1.22 to 1.23 Å", "N1 and N2": "1 H at 1.01 to 1.03 Å and 2 C at 1.34 to 1.41 Å (C–N–C 126 to 128°)", "N3 and N4": "2 O at 1.22 to 1.23 Å (124° apart) and 1 C at 1.46 Å", "S": "1 C at 1.67 Å", "Cl": "1 C at 1.72 Å"}, "lowest_mixture_of_other_formulas": [{"formula": "C", "share_of_atoms": 0.309}, {"formula": "C3H3O3N3", "space_group": "C2/c", "share_of_atoms": 0.294, "formation_energy_eV_per_atom": -0.711, "structure_is_from": "the Materials Project"}, {"formula": "NH4Cl", "space_group": "P-43m", "share_of_atoms": 0.176, "formation_energy_eV_per_atom": -0.706, "structure_is_from": "the Materials Project"}, {"formula": "NH4HCO3", "space_group": "Pccn", "share_of_atoms": 0.147, "formation_energy_eV_per_atom": -0.965, "structure_is_from": "the Materials Project"}, {"formula": "CO2", "space_group": "Pa-3", "share_of_atoms": 0.044, "formation_energy_eV_per_atom": -1.384, "structure_is_from": "the Materials Project"}, {"formula": "S", "share_of_atoms": 0.029}], "energy_above_that_mixture_meV_per_atom": 424}, "measured": ["Measured at 298 K: a = 7.733 Å, b = 7.862 Å, c = 14.368 Å, α = 102.04°, β = 94.26° and γ = 112.21° (Yusof et al., Acta Crystallographica E, 2006; COD 2208854). The relaxed volume is 6.8% smaller. In the measured cell, the relaxed fractional coordinates put every atom but H within 0.16 Å of its measured place, and every H within 0.31 Å. A measured place of H is often rough, above all where it was found with X-rays, which hardly see H and put it too near the atom that it is bonded to."], "notes_on_the_results": {"notes": ["DFT reaches this structure both by itself and after a learned potential has taken the relaxation's first steps. No distortion of lower symmetry was looked for, except any that an order of spins or orbitals brings, so the crystal may be unstable against one.", "Its volume ends 7% smaller than in the measured structure from which it began. The calculation leaves out thermal and zero-point expansion.", "The strongest bonds, judged by their lengths, form separate C₁₄H₉O₅N₄SCl groups, and the shortest contact between those is H–O at 2.12 Å. Between atoms other than H it is C–O at 2.85 Å.", "No moments survive from a start with parallel spins.", "The band gap is indirect, from the zone-boundary point k = (0.5, −0.5, 0.5) to the zone-boundary point k = (0, 0.5, 0). The least direct gap lies at the zone-boundary point k = (0, 0.5, −0.5). Here k is in the reciprocal axes of the conventional cell.", "In our tests on crystals of molecules, so narrow a gap in r²SCAN+rVV10 was typically 25 to 40% narrower than HSE06's, which may itself be too narrow."]}, "run_times": {"relaxation_and_ground_state": ["The learned potential PET-MAD, first guess at the structure, which DFT may not use (68 atoms): 38 s on 4 vCPUs (AMD EPYC).", "r²SCAN+rVV10 single point, 2 runs (68 atoms, 18 k-points, spin-polarised): 23 to 53 s each on 16 vCPUs (Intel Xeon).", "r²SCAN+rVV10 relaxation, 5 runs (68 atoms): from 7 s (18 k-points, 2 steps) to 1.7 min (18 k-points, 17 steps) on 16 vCPUs, summing to 3.0 min.", "r²SCAN+rVV10 single point with band energies, 2 runs (68 atoms, 18 k-points): 50 s (bands at 67 k-points) and 76 s (bands at 72 k-points) on 16 vCPUs.", "Together these used 1.8 vCPU-hours."]}}